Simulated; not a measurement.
{"property": "adsorption energy", "adsorbate": "HCl", "adsorbate_name": "hydrogen chloride", "adsorbate_formula": "HCl", "surface": "bare tetragonal SrTiO₃(001), TiO₂-ended", "series": ["Adsorption of the hydrides of Si, P, S and Cl on bare tetragonal SrTiO₃(001), TiO₂-ended, changing the element", "Adsorption of the hydrogen halides on bare tetragonal SrTiO₃(001), TiO₂-ended, changing the halogen", "Adsorption of HCl on bare TiO₂ and SrTiO₃, changing the form and face"], "definition": "The energy of the slab with one adsorbate, less those of the relaxed clean slab and the free adsorbate, so that a negative one means binding. It has no zero-point, thermal or spin–orbit term.", "method": "Plane-wave PAW DFT, with a dipole correction and Gaussian smearing of 0.01 eV, extrapolated to none. r²SCAN+rVV10 relaxed the slabs at a cutoff of 570 eV with a shifted 2×2 mesh. rev-vdW-DF2, RPBE-D3, HSE06-D3 and ωB97M-V are self-consistent single points on those structures, at 510 eV (570 for ωB97M-V). D3 is the dftd3 library's, with zero damping for RPBE and Becke–Johnson damping for HSE06. The free adsorbate is in a box, at Γ. The DFT code's cutoffs are the middle of a smooth edge, and its single points have its search for lower electronic states. The slab's runs have no spin, and that with the adsorbate was tested for a magnetic state.", "slab": "The slab was cut from the bulk crystal, with 5 planes, of which the lowest 2 are held. Its back is bare and relaxed. Its cell has 24 Ti, 64 O and 16 Sr, and one adsorbate on one side, which is 0.83 per nm².", "search": "The learned potential PET-MAD with D3 proposed poses from 80 starts and 24 further moves, and a second search proposed other sites for a product. DFT took a few steps in 19 trials, and went on to relax 11. The search was for the whole molecule, and didn't look for its reactions, whose products may lie much lower. Starts were put in contact, so a barrier may lie between the gas and a structure here.", "known_errors": "Against 25 measured energies of small molecules on bare MgO, TiO₂ and ZnO, r²SCAN+rVV10 passed our check. It missed them by 0.12 eV on average (20% of their mean), always binding too strongly, and changes between like cases by 0.08 eV (23%). The other methods' errors in the energies were 9% in rev-vdW-DF2, 17% in RPBE-D3, 24% in HSE06-D3 and 19% in ωB97M-V. None of those adsorbates had Cl, so this case counts as unchecked. In 76 adsorptions of molecules on silicon and, less often, its oxide and nitride, mostly weak ones, the mean differences from our values corrected to CCSD(T) were 8% (0.05 eV) for r²SCAN+rVV10, 10% for rev-vdW-DF2, 12% for ωB97M-V, 15% for RPBE-D3 and 17% for HSE06-D3. In 70 random cases, two searches that were at least as thorough as this one differed by over 0.05 eV in five (by up to 1.2 eV, or about 50%), and in a sixth only one of them found a minimum with the molecule whole. So a lower structure is missed in a few per cent or more. In 25 cases, 1.3 to 2 times the area moved the energy by 0.02 eV on average (1%), and 0.19 at most. In 27 cases on nine crystalline faces, a slab half as thick again moved it by 0.01 eV on average (1%) and 0.08 at most, but on rutile TiO₂(110) the thickness moved it by up to 0.3 eV (12%).", "notes": ["This slab is the plain cut of the crystal's low-temperature form, and leaves out any reconstruction of the real face."], "adsorption_energy_eV": {"r²SCAN+rVV10": -0.2, "rev-vdW-DF2": -0.16, "RPBE-D3": -0.2, "HSE06-D3": -0.24, "ωB97M-V": -0.2}, "agreement": "The 5 functionals agree on the sign. They span 0.08 eV, or 40% of r²SCAN+rVV10's value.", "lower_product_from_another_start": {"about": "So in r²SCAN+rVV10 the whole adsorbate is at best metastable. The barrier to this wasn't calculated and may be high, and other products may lie lower.", "binding": "It is split into Cl (bonded to the surface's Ti) and H (bonded to the surface's O). Within the adsorbate 1 Cl–H bond opened.", "energy_from_the_same_zero_eV": {"r²SCAN+rVV10": -1.91, "rev-vdW-DF2": -1.72, "RPBE-D3": -1.82, "HSE06-D3": -2.01, "ωB97M-V": -1.96}}, "in_r²SCAN+rVV10": {"geometry": {"about": "A bond here is a distance within 0.4 Å of the sum of two covalent radii, or 0.3 Å with H.", "binding": "No atom of it is within bonding distance of the surface, and it has no ordinary hydrogen bond.", "pair_that_comes_nearest_to_a_bond_ang": {"adsorbate Cl to surface Ti": 3.91}, "height_of_its_lowest_Cl_over_the_outermost_O_and_Ti_ang": 2.82, "its_most_changed_bonds_free_and_adsorbed_ang": {"Cl–H": [[1.278, 1.281]]}, "largest_move_in_the_slab_but_for_H_ang": {"O": 0.02}, "shortest_distance_to_its_periodic_images_ang": 11.0}, "parts_of_the_energy_eV": {"straining_the_slab": 0.0, "straining_the_adsorbate": 0.0, "joining_the_two_in_those_shapes": -0.2}, "rVV10's_term_within_the_whole_eV": -0.11, "bader_charges_e": {"net_on_the_adsorbate's_atoms": -0.01}, "dipole_of_the_free_adsorbate_debye": 1.12, "shift_of_the_vacuum_level_on_adsorption_eV": -0.31, "vibrations": {"about": "Harmonic and unscaled. The slab is fixed. Modes against the surface are rough, and those under 100 cm⁻¹ aren't listed.", "free_per_cm": [2974], "adsorbed_per_cm": [2947, 205, 197], "change_of_zero_point_energy_on_adsorption_eV": 0.03}, "structure": {"about": "In Å, from the slab's nearest atom, with z along the outward normal.", "cell_ang": [[11.005, 0.0, 0.0], [0.0, 11.005, 0.0], [0.0, 0.0, 25.0]], "adsorbate": ["Cl 1.13 -1.27 2.82", "H 1.16 -1.25 4.10"], "nearest_atoms_of_the_slab": ["O 0.00 0.00 0.00", "O -0.02 -2.75 0.02", "O 2.75 0.01 0.02", "O 2.73 -2.73 0.03", "Ti 1.24 1.38 -0.06", "Ti -1.52 -1.38 -0.05", "Ti 3.99 -1.38 -0.05", "Ti 1.23 -4.13 -0.06", "Sr 1.29 -1.39 -1.81", "O -2.75 0.01 0.03"]}}, "orbital_levels_from_the_vacuum_eV": {"about": "A thin slab's edges differ from a thick crystal's, and may be those of either face. An empty level within 1.2 eV of the vacuum is left out.", "r²SCAN+rVV10": {"clean_slab_over_the_whole_zone": {"highest_filled": -5.5, "lowest_empty": -3.78}, "free_adsorbate": {"highest_filled": -8.34}, "clean_slab_on_the_mesh": {"highest_filled": -5.65, "lowest_empty": -3.76}, "with_the_adsorbate_on_the_mesh": {"highest_filled": -5.34, "lowest_empty": -3.45, "shares_of_those_on_the_adsorbate": [0.0, 0.0]}}, "HSE06": {"clean_slab_over_the_whole_zone": {"highest_filled": -6.16, "lowest_empty": -3.3}, "free_adsorbate": {"highest_filled": -9.09}, "clean_slab_on_the_mesh": {"highest_filled": -6.31, "lowest_empty": -3.28}, "with_the_adsorbate_on_the_mesh": {"highest_filled": -6.01, "lowest_empty": -2.98, "shares_of_those_on_the_adsorbate": [0.0, 0.0]}}}, "runs_below": "They are those on the slab with its adsorbate, and any that ran out of memory. The references' had like inputs, and are left out with their warnings. The first steps were stopped after six on purpose, which the DFT code can call a failure.", "run_times": ["search for poses with the learned potential PET-MAD-S 1.6.0 and D3 (106 atoms): 589 s on 16 vCPUs (AMD EPYC).", "r²SCAN+rVV10 first steps from several poses in the DFT code, 6 runs (106 atoms): 130 to 838 s each on 8 vCPUs (AMD EPYC, Intel Xeon).", "r²SCAN+rVV10 relaxation, 11 runs (106 atoms): 56 to 577 s each on 8 vCPUs (AMD EPYC, Intel Xeon).", "relaxations with a learned potential, and not DFT (106 atoms): 28 s on one shared H100.", "r²SCAN+rVV10 forces at displaced structures, for vibrations, in the DFT code (106 atoms): 999 s on 8 vCPUs (Intel Xeon).", "r²SCAN+rVV10 single point, 2 runs (106 atoms): 233 to 383 s each on 16 vCPUs (AMD EPYC, Intel Xeon).", "rev-vdW-DF2 and RPBE single points, 2 runs (106 atoms): 131 to 138 s each on 8 vCPUs (Intel Xeon).", "run in the DFT code that needed more memory, 6 runs: 491 to 1,478 s each on 8 vCPUs (AMD EPYC, Intel Xeon).", "HSE06 single point, 2 runs (106 atoms): 725 to 1,206 s each on 16 vCPUs (AMD EPYC, Intel Xeon).", "ωB97M-V single point, 2 runs (106 atoms): 2,678 to 5,314 s each on 16 vCPUs (AMD EPYC, Intel Xeon)."]}